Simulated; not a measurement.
{"formula": "YScNi10", "space_group": "Pmmm", "property": "magnetocrystalline anisotropy and orbital moments", "method": {"name": "r²SCAN with spin–orbit coupling, in the projected form, by second variation, summed by tetrahedra, without the spins' canting", "program": "dft", "known_error": "On 20 ferromagnetic metals in our tests, given their measured structures and orders, it had the measured easy direction for 16 and the anisotropy constant within a factor of two for 10, but another order can reverse its sign. r²SCAN has no unique form for spins that can tilt. On 60 random magnets with small cells, in the DFT code but with smearing, older PAW data and coarser k-meshes, the spin–orbit part in its multicollinear form, which we trust less, differed from the projected form's by a median of 21%, and had the other sign for 6."}, "notes": ["The anisotropy field is 2K/M, the magnetic hardness is √(K/μ₀M²), and the bound on the energy product is for a coercivity as large as that field.", "The anisotropy is for 0 K, and includes the dipolar energy. We haven't tested the orbital moments against measurements.", "An element's sites are numbered as they come in the structure.", "The remaining notes are on the crystal's structure and ground state.", "r²SCAN can give a metal moments that are too large, or that the real one lacks, and can choose the wrong order."], "values": {"anisotropy_constant_MJ_per_m3": 0.21, "anisotropy_energy_meV_per_magnetic_atom": 0.021, "easy_axis": "a", "hard_axis": "c", "direction_is_clear_of_the_k_point_error": true, "anisotropy_field_T": 2.0, "magnetic_hardness_parameter": 1.9, "bound_on_the_energy_product_kJ_per_m3": 15, "spin_magnetisation_T": 0.27, "orbital_moments_μB": {"spins along a": {"Y": -0.004, "Sc": -0.004, "Ni1": 0.036, "Ni2": 0.036, "Ni3": 0.022, "Ni4": 0.021, "Ni5": 0.036}, "spins along b": {"Y": -0.004, "Sc": -0.004, "Ni1": 0.029, "Ni2": 0.034, "Ni3": 0.029, "Ni4": 0.027, "Ni5": 0.033}}}, "structure": {"cell": {"a": 3.916, "b": 4.77, "c": 8.27}, "sites": [["Y", "1a", 0, 0, 0], ["Sc", "1g", 0, 0.5, 0.5], ["Ni", "1d", 0.5, 0, 0.5], ["Ni", "1f", 0.5, 0.5, 0], ["Ni", "2q", 0, 0, 0.3402], ["Ni", "2r", 0, 0.5, 0.1753], ["Ni", "4v", 0.5, 0.2516, 0.2541]], "relaxed_in": "r²SCAN", "starting_structure": "a calculated one from the Alexandria database"}, "ground_state": {"method": "r²SCAN", "program": "dft", "energy_above_hull_meV_per_atom": 8, "magnetic_order": "ferromagnetic"}, "notes_on_the_results": {"notes": ["Spin–orbit coupling is added to the collinear state by second variation. In r²SCAN the spin moments within atomic spheres are Y −0.07, Sc −0.11, Ni1 0.50, Ni2 0.48, Ni3 0.39, Ni4 0.40, Ni5 0.49 μB.", "The easiest direction is a. Spins along b cost 0.0205 meV per magnetic atom more, and along c, the hardest, 0.0228. The barrier between the first two is K = 0.213 MJ/m³, to within about 0.043 from the k-points and how they are summed.", "In meV per magnetic atom, the energy along b less that along a is made of +0.0242 from spin–orbit coupling in second variation with smearing, −0.0045 from removing the smearing and +0.0008 from the dipolar fields between the atoms (without a sample's shape). Half the change in each element's spin–orbit energy is Y −0.0005, Sc −0.0001, Ni +0.0253. That splits what two elements cause together equally between them, and would add up to the first part if second order were exact.", "Orbital moments are means over a site's atoms, projected on orthogonalised (Löwdin) atomic orbitals, in second variation, and positive where parallel to the atom's spin.", "The dipolar part is summed over the spin density of the run without spin–orbit coupling. It leaves out each atom's field on itself, taking an atom to be all the points that lie nearest to it.", "In its projected form, r²SCAN sees the spin density only along the direction that is being tested, so a tilt of the spins away from that direction has no exchange field. Symmetry lets the spins cant when they lie along some of these directions. The projected form leaves out the energy of that canting, which can exceed the whole anisotropy, and reverse its sign.", "The finest k-mesh has 2,048 points. The directions' energies are summed on it by tetrahedra, which have no smearing but converge more slowly with the k-mesh. The density, the spin and orbital moments and the elements' shares have a Gaussian smearing of 0.1 eV. The PAW data and the cutoff, of 528 eV, are the defaults of the DFT code."]}, "run_times": {"this_property": ["r²SCAN single point (12 atoms, 256 k-points, spin-polarised): 23 s on 8 vCPUs (Intel Xeon).", "NumPy and SciPy, dipolar sum over the spin density: 4 s on 8 vCPUs (Intel Xeon).", "r²SCAN single point with force-theorem magnetic anisotropy, continued from the converged state (12 atoms, 256 k-points, 2,048-point k-mesh for the non-self-consistent bands, spin-polarised): 3.0 min on 8 vCPUs (Intel Xeon).", "Together these used 28 vCPU-minutes."]}}